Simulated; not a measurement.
{"what": "The passage of one Al atom through monolayer 1H-WSe₂ with two neighbouring Se vacancies in the upper face.", "series": ["Metals through monolayer 1H-WSe₂ with two neighbouring Se vacancies in the upper face (the metal changes)", "Al through openings in monolayer 1H-WSe₂ (the opening changes)"], "method": "Plane-wave PAW DFT in our DFT code, with a smooth cutoff about 450 eV, Gaussian smearing of 0.01 eV, a dipole correction and a search for lower electronic states at each minimum and top. Structures, and every value that names no other method, are from r²SCAN+rVV10 on Γ alone, at its own lattice constant. The values of HSE06+rVV10, rev-vdW-DF2, RPBE are single points at those structures, and not their own minima or saddles. HSE06's rVV10 has our DFT code's own fitted damping. RPBE has no dispersion. Each value under energies includes the change that r²SCAN+rVV10 gave on a Γ-centred 3×3 k-mesh. The periodic cell is neutral, with one guest, and the sheet free-standing, with no substrate, metal film or field. Energies are static, with no zero-point or thermal terms, and with collinear spin and no spin–orbit coupling.", "search": "The learned potential PET-MAD-S 1.6 proposed the structures: it dropped the atom on up to ten spots of each face (or of one, where they're alike) and put it at 16 random places in the sheet, all within 2.3 Å of the defect's middle, and relaxed 14 ways through, of which 3 had their minima relaxed in DFT. The minima and tops given here were then relaxed in r²SCAN+rVV10, with every atom free and the cell fixed, the tops by a climbing elastic band. The atom was also dropped into the widest channel in r²SCAN+rVV10 itself. The path is the lowest over all those hops, which may be joined through copies by symmetry. Hops that looked far lower than the highest weren't climbed. No path was tried on which the atom stays behind in place of one of the sheet's, so a lower route may exist.", "lab_check": "The barriers are unchecked, as we found no measured one for a metal's passage through a known opening. Against related measurements, mostly on supported sheets or bulk crystals, r²SCAN+rVV10 missed two of our marks. Taking a top under the free atom's energy plus 0.3 eV as passable, it gave 4 of 5 reported outcomes (3 of them inferred with DFT's help), but not the only one that was blocked, Au at bilayer silica. For K on graphene it gave a binding 46% (0.46 eV) stronger, and a height just over 7% lower, than those on graphite, against marks of 25% and 7%. It met our marks on 6 bond lengths in graphene's holes (1.2% off on average; 4 are EXAFS fits of N-doped carbon powders) and on adatoms' sites and magnetism (5 of 6 right, but not Co's site).", "known_errors": "The search can miss a lower path or minimum. A second one, with other random starts and twice the effort, moved 5 of 58 random cases' barriers by over 0.1 eV: one down by 0.4 eV (53%), and four up by 8 to 14%. Another learned potential led DFT to a barrier over 0.1 eV lower in 2 of 27 (by 4 to 5%), and to such a deeper minimum in 1 of 28 (by 7% of its binding). Cells about twice as large moved 10 barriers by 0.05 eV on average (1.5% of their mean, but 45% of the smallest), and their binding energies by up to 7%, though the cases that depend most on the k-mesh weren't among them. In 4 cases VASP, on the same structures, differed by up to 0.02 eV in the barrier (at most 8%) and up to 0.13 eV in the binding energy (29% of that one).", "definitions": "A minimum counts if the guest has pulled none of the sheet's atoms from its place and lies within 3.1 Å of the defect's axis, or else only where no other was found. A landing is the lowest such one that an atom dropped from that side relaxed into, which can lie within the sheet, or at which the proposed paths stopped at over 2.2 Å from the middle on that side, if the way from there has the same top. A barrier is the path's top over that landing, so it leaves out the energy to get away again afterwards. The binding energy is the free atom's and the empty sheet's, less that of the deepest minimum that counts, which needn't lie on the path. A height is over the sheet's middle plane, as that lies about the atom. The solid metal is fcc Al.", "empty_sheet": {"cell": "W27Se52", "unstrained_lattice_constant_A": 3.299, "faces_are_alike": false, "widest_straight_channel_radius_to_the_nuclei_A": 1.67, "cell_moment_muB": {"r²SCAN+rVV10": 0.0, "HSE06+rVV10": 0.0, "rev-vdW-DF2": 0.0, "RPBE": 0.0}, "highest_filled_and_lowest_empty_level_from_the_upper_vacuum_eV": {"r²SCAN+rVV10": [-5.39, -4.25], "HSE06+rVV10": [-5.62, -4.1]}, "about": "This is the lowest form that was found from starts near the plain cut. One whose atoms have hopped to other sites could be lower.", "largest_move_as_the_opening_relaxed_A": 0.35}, "free_atom_moment_muB": {"r²SCAN+rVV10": 1.0, "HSE06+rVV10": 1.0, "rev-vdW-DF2": 1.0, "RPBE": 1.0}, "energies": {"barrier_from_above_eV": {"r²SCAN+rVV10": 2.8, "HSE06+rVV10": 3.16, "rev-vdW-DF2": 2.76, "RPBE": 2.59}, "barrier_from_below_eV": {"r²SCAN+rVV10": 1.67, "HSE06+rVV10": 1.86, "rev-vdW-DF2": 1.84, "RPBE": 1.8}, "binding_energy_eV": {"r²SCAN+rVV10": 2.91, "HSE06+rVV10": 3.19, "rev-vdW-DF2": 2.6, "RPBE": 2.03}, "top_over_the_free_atom_eV": {"r²SCAN+rVV10": -0.11, "HSE06+rVV10": -0.03, "rev-vdW-DF2": 0.16, "RPBE": 0.56}, "deepest_minimum_over_the_solid_metal_eV": {"r²SCAN+rVV10": 0.82}, "top_over_the_solid_metal_eV": {"r²SCAN+rVV10": 3.62}, "deepest_minimum_over_an_adatom_on_the_perfect_sheet_eV": {"r²SCAN+rVV10": -1.96, "HSE06+rVV10": -2.15, "rev-vdW-DF2": -1.71, "RPBE": -1.65}, "top_over_an_adatom_on_the_perfect_sheet_eV": {"r²SCAN+rVV10": 0.84, "HSE06+rVV10": 1.01, "rev-vdW-DF2": 1.05, "RPBE": 0.94}}, "agreement": {"barrier_from_above": "The 4 functionals span 0.57 eV (20% of r²SCAN+rVV10's value), and agree on the sign.", "binding_energy": "The 4 functionals span 1.16 eV (40% of r²SCAN+rVV10's value), and agree on the sign.", "top_over_the_free_atom": "The 4 functionals span 0.67 eV (609% of r²SCAN+rVV10's value), and differ in sign."}, "rates": {"about": "log₁₀ of the passages a second of an atom at the upper landing, by Arrhenius's law with an assumed, and not calculated, attempt frequency of 10¹³ per second. It leaves out getting away on the far side, and the atom's leaving by easier ways.", "at_100_C": {"r²SCAN+rVV10": -24.8, "HSE06+rVV10": -29.7, "rev-vdW-DF2": -24.3, "RPBE": -22.0, "spread_in_decades": 7.7}, "at_400_C": {"r²SCAN+rVV10": -8.0, "HSE06+rVV10": -10.7, "rev-vdW-DF2": -7.7, "RPBE": -6.4, "spread_in_decades": 4.3}}, "landing_from_above": {"height_A": 1.51, "nearest_neighbours_A": {"W": [2.52, 2.52, 2.61]}, "guest_hirshfeld_moment_muB": 0.13, "guest_bader_charge_e": 1.37, "largest_move_of_a_sheet_atom_A": 0.29, "cell_moment_muB": {"r²SCAN+rVV10": 1.0, "HSE06+rVV10": 1.0, "rev-vdW-DF2": 1.0, "RPBE": 1.0}, "highest_filled_and_lowest_empty_level_from_the_upper_vacuum_eV": {"r²SCAN+rVV10": [-5.12, -4.53], "HSE06+rVV10": [-5.37, -4.42]}}, "landing_from_below": {"height_A": -3.48, "nearest_neighbours_A": {"Se": [2.67, 2.68, 2.69]}, "guest_hirshfeld_moment_muB": 0.01, "guest_bader_charge_e": 0.9, "largest_move_of_a_sheet_atom_A": 0.1, "cell_moment_muB": {"r²SCAN+rVV10": 1.0, "HSE06+rVV10": 1.0, "rev-vdW-DF2": 1.0, "RPBE": 1.0}, "highest_filled_and_lowest_empty_level_from_the_upper_vacuum_eV": {"r²SCAN+rVV10": [-4.72, -4.29], "HSE06+rVV10": [-4.95, -4.15]}}, "top_of_the_path": {"height_A": -2.34, "nearest_neighbours_A": {"Se": [2.25, 2.35, 2.4], "W": [2.6]}, "guest_hirshfeld_moment_muB": 0.29, "guest_bader_charge_e": 1.9, "sheet_bonds_opened": ["Se–W from 2.49 to 3.85 Å"], "largest_move_of_a_sheet_atom_A": 0.92, "cell_moment_muB": {"r²SCAN+rVV10": 1.0, "HSE06+rVV10": 1.0, "rev-vdW-DF2": 1.0, "RPBE": 1.0}, "highest_filled_and_lowest_empty_level_from_the_upper_vacuum_eV": {"r²SCAN+rVV10": [-4.83, -4.37], "HSE06+rVV10": [-5.0, -4.28]}, "energy_of_bending_the_sheet_alone_eV": 3.66}, "path": {"about": "From above to below, in r²SCAN+rVV10, without the finer mesh. Energies count from the landing from above, and the images' include the smearing's entropy.", "steps": [{"minimum_eV": 0.0, "height_A": 1.51, "nearest_neighbours_A": {"W": [2.52, 2.52, 2.61]}}, {"hop": "climbed", "top_eV": 2.79, "images_height_A": [1.51, 1.04, 0.23, -0.35, -0.7, -1.5, -2.34, -2.92, -3.47], "images_eV": [0.0, 1.51, 1.6, 1.65, 1.6, 2.44, 2.79, 2.37, 1.16], "images_cell_moment_muB": [1.0, 1.0, 1.0, 1.0, 1.0, 1.0, 1.0, 1.0, 1.0], "its_dips_relaxed": [{"minimum_eV": 1.53, "height_A": -0.61, "nearest_neighbours_A": {"Se": [2.32, 2.38], "W": [2.5, 2.65, 2.83, 2.96]}}]}, {"minimum_eV": 1.16, "height_A": -3.47, "nearest_neighbours_A": {"Se": [2.66, 2.67, 2.67]}}, {"hop": "not climbed, as it looked far lower than the highest"}, {"minimum_eV": 1.13, "height_A": -3.48, "nearest_neighbours_A": {"Se": [2.67, 2.68, 2.69]}}], "crosses_this_far_from_the_axis_A": 1.4, "higher_paths_tops_eV": [3.12, 3.63]}, "structures": {"about": "Cartesian positions in Å, from r²SCAN+rVV10, of the guest and of 24 of the sheet's atoms about its way.", "cell": [[14.846, 8.572, 0.0], [-14.846, 8.572, 0.0], [0.0, 0.0, 17.0]], "empty": ["W 2.30 -0.55 -0.15", "Se 3.95 -1.41 1.60", "Se 4.11 -1.41 -1.70", "Se -3.97 1.44 1.63", "Se -4.11 1.45 -1.69", "W -0.72 -0.41 -0.25", "Se 0.80 -1.45 -1.93", "W -2.35 2.32 -0.11", "Se -0.86 1.42 -1.93", "Se -2.41 4.18 1.62", "Se -2.49 4.28 -1.70", "W 0.68 2.27 -0.15", "Se 2.18 1.26 1.59", "Se 2.45 1.41 -1.73", "Se 0.75 4.13 1.60", "Se 0.83 4.26 -1.70", "W -2.40 -3.26 -0.02", "Se -0.74 -4.16 1.63", "Se -0.80 -4.28 -1.69", "W 0.84 -3.19 -0.11", "Se 2.41 -4.18 1.62", "W -4.03 -0.44 -0.02", "Se -2.20 -1.27 1.57", "Se -2.45 -1.41 -1.76"], "landing_from_above": ["Al -0.94 1.22 1.48", "W 2.34 -0.58 -0.15", "Se 3.99 -1.44 1.59", "Se 4.13 -1.42 -1.72", "Se -4.10 1.45 1.69", "Se -4.14 1.43 -1.66", "W -0.61 -0.67 -0.16", "Se 0.89 -1.49 -1.99", "W -2.53 2.47 -0.02", "Se -0.85 1.39 -1.65", "Se -2.49 4.31 1.70", "Se -2.49 4.35 -1.70", "W 0.84 2.33 -0.08", "Se 2.35 1.26 1.61", "Se 2.50 1.39 -1.73", "Se 0.78 4.20 1.65", "Se 0.82 4.29 -1.68", "W -2.43 -3.30 -0.03", "Se -0.73 -4.18 1.60", "Se -0.81 -4.31 -1.72", "W 0.84 -3.23 -0.16", "Se 2.41 -4.19 1.59", "W -4.05 -0.45 0.03", "Se -2.27 -1.39 1.65", "Se -2.45 -1.42 -1.71"], "landing_from_below": ["Al 0.92 2.43 -3.63", "W 2.31 -0.65 -0.16", "Se 3.95 -1.44 1.62", "Se 4.13 -1.44 -1.71", "Se -3.96 1.47 1.61", "Se -4.15 1.45 -1.70", "W -0.64 -0.38 -0.28", "Se 0.80 -1.50 -1.96", "W -2.38 2.39 -0.16", "Se -0.94 1.41 -1.99", "Se -2.42 4.20 1.61", "Se -2.53 4.33 -1.74", "W 0.63 2.27 -0.21", "Se 2.12 1.23 1.53", "Se 2.49 1.37 -1.74", "Se 0.73 4.11 1.55", "Se 0.83 4.33 -1.73", "W -2.39 -3.27 -0.01", "Se -0.71 -4.16 1.63", "Se -0.80 -4.30 -1.68", "W 0.88 -3.22 -0.12", "Se 2.43 -4.20 1.63", "W -4.02 -0.43 -0.02", "Se -2.14 -1.24 1.54", "Se -2.43 -1.42 -1.74"], "top_of_the_path": ["Al -0.68 -0.12 -2.58", "W 2.31 -0.51 -0.26", "Se 3.89 -1.37 1.56", "Se 4.18 -1.45 -1.72", "Se -3.87 1.48 1.57", "Se -4.13 1.47 -1.70", "W -0.41 -0.83 -0.10", "Se 1.03 -1.66 -2.12", "W -2.31 2.43 -0.24", "Se -0.93 2.12 -2.52", "Se -2.40 4.19 1.57", "Se -2.58 4.43 -1.73", "W 0.58 2.34 -0.33", "Se 2.05 1.28 1.45", "Se 2.45 1.46 -1.83", "Se 0.72 4.09 1.51", "Se 0.87 4.40 -1.75", "W -2.40 -3.34 0.00", "Se -0.75 -4.21 1.66", "Se -0.82 -4.38 -1.69", "W 0.79 -3.28 -0.10", "Se 2.40 -4.20 1.65", "W -4.02 -0.43 -0.02", "Se -2.20 -1.33 1.59", "Se -2.47 -1.47 -1.73"]}, "run_times": ["relaxation with r²SCAN+rVV10 in our DFT code (3 atoms): 8 s on 8 vCPUs (AMD EPYC).", "starting structures, relaxed by the learned potential PET-MAD-S 1.6 (79 atoms): 58 s on 4 vCPUs (AMD EPYC).", "r²SCAN+rVV10 relaxations in our DFT code, with searches for lower electronic states, 30 runs (79 to 80 atoms): 139 to 595 s each on 16 vCPUs (AMD EPYC, Intel Xeon).", "a search for resting places and paths, by the learned potential PET-MAD-S 1.6 (80 atoms): 1,060 s on 8 vCPUs (AMD EPYC).", "r²SCAN+rVV10 climbing elastic band in our DFT code, with a search for lower electronic states at its top, 4 runs (80 atoms): 1,564 to 5,700 s each on 16 vCPUs (AMD EPYC, Intel Xeon).", "single points in our DFT code, with searches for lower electronic states, by r²SCAN+rVV10, rev-vdW-DF2, RPBE, 5 runs (1 to 80 atoms): 148 to 1,007 s each on 16 vCPUs (AMD EPYC).", "HSE06+rVV10 single point in our DFT code, started from r²SCAN+rVV10's, with searches for lower electronic states, 5 runs (1 to 80 atoms): 21 to 52 s each on one H200.", "single points in our DFT code, with searches for lower electronic states, by r²SCAN+rVV10 (79 atoms): 418 s on 16 vCPUs (AMD EPYC).", "r²SCAN+rVV10 relaxation of the solid metal in our DFT code (1 atoms): 6 s on 8 vCPUs (AMD EPYC)."]}